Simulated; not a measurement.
{"formula": "Mg2NiRh", "space_group": "P4/mmm", "property": "plasma frequency and Fermi velocity", "method": {"name": "r²SCAN", "program": "The DFT code and BoltzTraP2 26.3.1", "known_error": "In our tests on 28 metals, its plasma frequencies missed the measured ones by 13% in the median and were mostly too high, most of all in the magnets Fe and FeSn, at 1.7 and 2.6 times the measured."}, "notes": ["BoltzTraP2 interpolated the bands from 315 irreducible k-points. The sums over the Fermi surface are at 300 K, without spin–orbit coupling. The plasma frequency is Drude's, unscreened. All electrons are taken to have one mean free path λ, which isn't calculated. Correlations that make electrons heavier are left out."], "values": {"plasma_frequency_eV": 5.31, "rms_fermi_velocity_1e5_m_per_s": 6.33, "resistivity_times_mean_free_path_1e-16_ohm_m2": 12.6, "lowest_plasma_frequency_eV": 5.15, "highest_plasma_frequency_eV": 5.39, "resistivity_times_mean_free_path_along_best_axis_1e-16_ohm_m2": 11.9, "resistivity_times_mean_free_path_along_worst_axis_1e-16_ohm_m2": 14.4}, "structure": {"cell": {"a": 4.274, "c": 3.112}, "sites": [["Mg", "2e", 0, 0.5, 0.5], ["Ni", "1a", 0, 0, 0], ["Rh", "1c", 0.5, 0.5, 0]], "relaxed_in": "r²SCAN", "starting_structure": "a calculated one from the Alexandria database"}, "ground_state": {"method": "r²SCAN", "program": "dft", "energy_above_hull_meV_per_atom": 25, "magnetic_order": "none"}, "notes_on_the_results": {"notes": ["The plasma frequency is 5.39 eV in the ab plane and 5.15 along c, with a root mean square of 5.31. On their own k-mesh, these sums have 0.38 states per eV and atom at the Fermi level.", "The resistivity times λ is 11.9 × 10⁻¹⁶ Ω m² in the ab plane and 14.4 along c, with a harmonic mean of 12.6."]}, "run_times": {"this_property": ["r²SCAN single point with band energies, 3 runs (4 atoms, 784 k-points): from 5 s (bands at 135 k-points) to 10 s (bands at 320 k-points) on 4 vCPUs (AMD EPYC), summing to 22 s.", "BoltzTraP2, band interpolation and Boltzmann transport, 2 runs (4 atoms, 5 bands): 8 s (135 irreducible k-points) and 9 s (315 irreducible k-points) on 4 vCPUs (AMD EPYC).", "Together these used 2.6 vCPU-minutes."]}}